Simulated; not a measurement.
{"formula": "Ag2Mo2O7", "space_group": "P2_1/c", "property": "band gap under pressure", "method": {"name": "r²SCAN, from cells of slightly less and more volume with the shape and atoms relaxed, at 0 K", "program": "dft", "known_error": "In our tests of r²SCAN on nine mostly stiff crystals without moments, the gap's dE/d ln V was on average 1.0 eV from the measured one and its dE/dP 7 meV per GPa, though a soft crystal's error per GPa can be many times that."}, "notes": ["The remaining notes are on the crystal's structure and ground state.", "r²SCAN puts Cu's and Ag's filled d levels too high, so such a compound's gap is typically 0.8 to 1.5 eV too narrow, and can close."], "values": {"gap_slope_with_pressure_meV_per_GPa": -50.6, "gap_slope_with_log_volume_eV": 3.27, "least_direct_gap_slope_with_log_volume_eV": 3.3, "hydrostatic_bulk_modulus_GPa": 64.7}, "structure": {"cell": {"a": 6.1, "b": 13.152, "c": 7.904, "beta": 110.77}, "sites": [["Ag", "4e", 0.0374, 0.0931, 0.4046], ["Ag", "4e", 0.4245, 0.7284, 0.9721], ["Mo", "4e", 0.021, 0.1234, 0.8993], ["Mo", "4e", 0.4728, 0.0058, 0.1996], ["O", "4e", 0.0643, 0.6237, 0.8369], ["O", "4e", 0.1513, 0.0432, 0.1544], ["O", "4e", 0.1699, 0.2373, 0.9694], ["O", "4e", 0.2545, 0.6386, 0.5684], ["O", "4e", 0.3217, 0.0448, 0.9158], ["O", "4e", 0.3908, 0.6224, 0.2265], ["O", "4e", 0.439, 0.0705, 0.6089]], "relaxed_in": "r²SCAN", "starting_structure": "a calculated one from the Materials Project"}, "ground_state": {"method": "r²SCAN", "program": "dft", "energy_above_hull_meV_per_atom": 0, "band_gap_eV": 2.14, "magnetic_order": "none"}, "notes_on_the_results": {"notes": ["With 2% less and more volume (steps of 0.02 in ln V), and the shape and atoms relaxed, the pressure changes by +1.37 and −1.22 GPa, which is a bulk modulus of 64.7 GPa. Each 1% of volume changes a by 0.17%, b by 0.31% and c by 0.43%, and the angles too.", "The r²SCAN gap changes by −64 meV when squeezed and by +67 meV when stretched, so dE/d ln V is 3.27 eV and dE/dP is −50.6 meV per GPa.", "The least direct gap changes by −65 meV when squeezed and by +67 meV when stretched, so its dE/d ln V is 3.30 eV and its dE/dP is −51.1 meV per GPa."]}, "run_times": {"this_property": ["r²SCAN relaxation in a fixed cell, 9 runs (44 atoms, 90 k-points): from 61 s (4 steps) to 2.5 min (8 steps) on 16 vCPUs (AMD EPYC), summing to 14 min.", "r²SCAN single point with band energies, 3 runs (44 atoms, 20 k-points, bands at 32 k-points): 19 to 21 s each on 16 vCPUs (AMD EPYC), summing to 60 s.", "Together these used 4.1 vCPU-hours."]}}